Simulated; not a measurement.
{"formula": "TmNiGe3", "space_group": "Cmmm", "property": "Seebeck coefficient against doping and temperature", "of": {"carriers": "electrons"}, "method": {"name": "Boltzmann equation at a constant relaxation time, on HSE06's bands without spin–orbit coupling, as our own script fitted them to its levels and r²SCAN's", "program": "Our DFT code and BoltzTraP2 26.3.1", "known_error": "In our tests on five undoped semimetals at 300 K, it had the wrong sign in two, and missed the measured coefficients by 8 to 79 μV/K, while it gave another, Fe₂VAl, a false gap of about 1 eV. In later tests with our DFT code on ScAs and WSi₂, whose bands overlap by over 1 eV, it had the right signs, and missed their small coefficients by up to 7 μV/K. Our only test on a doped crystal whose bands overlap by over 0.1 eV in r²SCAN was Cu₃SbSe₄, which is really a semiconductor, and there it missed measured coefficients by up to 370 μV/K. Those tests were with spin–orbit coupling."}, "notes": ["Each mass is that of one parabolic band with as many electrons and the same conductivity or Seebeck coefficient. Those are of the electrons alone, and count the undoped crystal's own among them. The Seebeck mass is null where no such band was found.", "The values without an axis are for grains of all orientations side by side.", "While one sign of carrier conducts, the coefficient depends on how the relaxation time changes with energy, and not on its length. The second set of values has scattering in proportion to the density of states, which in doped crystals missed measurements by more, nearly always falling short, and sometimes had the wrong sign. Among undoped semimetals it had the measured sign in CoSi, NbP, NbAs, TaAs and ScAs, but on r²SCAN's bands not in Fe₂VAl.", "Doping only moves the Fermi level in the static crystal's bands, which is crude at 10²¹ per cm³. Phonon drag and polarons are left out, and whether the crystal can be so doped or so heated isn't calculated.", "The remaining notes are on the crystal's structure and ground state.", "Tm is calculated as trivalent, with its 4f electrons held in the core, so their moment and levels are left out. Its PAW file is pslibrary's, regenerated with an added f projector that was set by agreement with VASP."], "caution": "Some of these results are doubtful; see the notes after them.", "structure": {"cell": {"a": 4.047, "b": 21.379, "c": 4.031}, "sites": [["Tm", "4i", 0, 0.1683, 0], ["Ni", "4j", 0, 0.3889, 0.5], ["Ge", "4i", 0, 0.4426, 0], ["Ge", "4j", 0, 0.0577, 0.5], ["Ge", "4j", 0, 0.2832, 0.5]], "relaxed_in": "r²SCAN", "starting_structure": "a calculated one from the Materials Project"}, "values": {"seebeck_coefficient_microvolt_per_K": null}, "ground_state": {"method": "r²SCAN", "program": "our DFT code", "energy_above_hull_meV_per_atom": 0, "magnetic_order_without_4f_moments": "none"}, "notes_on_the_results": {"notes": ["The interpolation misses further points by about 24 meV and puts a band edge 86 meV beyond every calculated level, which is more than our check allows. So the figures are only a guide, and aren't counted as this crystal's values.", "The bands are r²SCAN's, corrected by a fit to HSE06's own levels at 80 k-points. Near the edges the fit misses a point that is left out of it by about 14 meV, on average.", "The bands have an overlap of 3.09 eV, against an overlap of 2.29 eV in r²SCAN. A narrow gap or an overlap can change much with the method, and these results with it. The 4f electrons of Tm are held in the core. That leaves out their moments, which would scatter the carriers, and their levels, which may lie in the gap and trap them.", "Within 0.3 eV of their bottom, the conduction bands have minima at the zone-boundary point k = (0.5, 0.5, 0.5) (one valley). Here k is in the reciprocal axes of the conventional cell. Valleys with a barrier of under 15 meV between them count as one.", "These bands leave out spin–orbit coupling, which our DFT code can't give with the PAW files that we made to hold 4f in the core. It would change the coefficient wherever it splits or moves a band's edge. In VASP's r²SCAN, the bands have an overlap of 2.32 eV with it, and an overlap of 2.27 eV without.", "BoltzTraP2 interpolated the bands from 838 k-points that symmetry leaves distinct, and misses further points in and around the overlap by about 24 meV.", "If the real crystal has a gap, even HSE06 may leave it too narrow or closed, since the structure was relaxed without one, which can move the bonds that set it.", "The undoped crystal's own electrons and holes change the coefficient by 10 μV/K or more up to 10²¹ per cm³ at 300 K, up to 10²¹ at 600 K and up to 10²¹ at 900 K, and the second set's often at heavier doping and lower temperature too. Those values, of which some even have their sign reversed, hang on the overlap, and on giving electrons and holes the same relaxation time.", "The undoped values hang on the overlap, and the coefficient above all on the assumption that electrons and holes have the same relaxation time. At 900 K the two sets disagree even in its sign, so the bands alone don't settle it.", "No doping that was calculated gives the coefficient the carriers' own sign, so they have no power factor."]}, "run_times": {"this_property": ["Our DFT code, r²SCAN single point with band energies, 4 runs (10 atoms, 280 k-points): from 27 s to 75 s (both of those: bands at 50 k-points) on 4 vCPUs (Intel Xeon), summing to 3.2 min.", "Our DFT code, r²SCAN single point with band energies, 7 runs (10 atoms, 280 k-points): from 8 s (bands at 134 k-points) to 19 s (bands at 132 k-points) on 16 vCPUs, summing to 1.8 min.", "Gaussian-process model of a hybrid's correction to the bands, 4 runs: 1 s each on 4 vCPUs (Intel Xeon), summing to 4 s.", "Our DFT code, HSE06 single point with band energies, 3 runs (10 atoms, 30 k-points, light settings): from 87 s (bands at 20 k-points) to 2.9 min (bands at 28 k-points) on 16 vCPUs, summing to 6.5 min.", "BoltzTraP2, band interpolation and Boltzmann transport (10 atoms, 20 bands, 838 irreducible k-points): 41 s on 4 vCPUs (Intel Xeon).", "BoltzTraP2, band interpolation and search for valleys (10 atoms, 20 bands, 838 irreducible k-points): 28 s on 4 vCPUs (Intel Xeon).", "Together these used 2.5 vCPU-hours."]}}